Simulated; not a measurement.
{"formula": "C16H38Br2N2O2", "space_group": "P-1", "property": "Bader charges", "method": {"name": "r²SCAN+rVV10, with Bader's analysis of the density", "program": "our DFT code", "known_error": "In our tests on over 100 crystals, our DFT code's and VASP's mean charges of an element differed by 0.01 e in the median, and by about 0.3 e at most, in perchlorates, where our DFT code's match a calculation with all the electrons."}, "notes": ["Sites are numbered by element in the order of the structure's list, and are given only where an element's atoms differ by 0.05 e or more.", "A Bader charge is not an oxidation state: in a salt it's usually smaller, and in an alloy it also counts how the atoms share the space.", "Our own script averages the atoms' charges, and gives any maximum of the density on a bond between two like atoms of a non-metal or metalloid to those atoms.", "The remaining notes are on the crystal's structure and ground state.", "In a crystal of molecules, the gap in r²SCAN+rVV10 was typically 35 to 45% narrower than by G₀W₀ in our tests."], "structure": {"cell": {"a": 8.214, "b": 7.932, "c": 8.557, "alpha": 82.84, "beta": 77.31, "gamma": 65.45}, "sites": [["C", "2i", 0.0532, 0.1408, 0.3493], ["C", "2i", 0.0614, 0.2884, 0.2196], ["C", "2i", 0.2527, -0.0021, 0.3394], ["C", "2i", 0.255, 0.3784, 0.3434], ["C", "2i", 0.3061, 0.3712, 0.0481], ["C", "2i", 0.3642, 0.0773, 0.21], ["C", "2i", 0.4176, 0.4801, 0.4982], ["C", "2i", 0.4322, 0.3967, 0.3412], ["H", "2i", 0.0011, 0.1987, 0.4683], ["H", "2i", 0.0357, 0.9212, 0.6722], ["H", "2i", 0.0376, 0.5703, 0.7553], ["H", "2i", 0.0547, 0.2511, 0.1032], ["H", "2i", 0.127, 0.8289, 0.0801], ["H", "2i", 0.1438, 0.5158, 0.3422], ["H", "2i", 0.2068, 0.9217, 0.932], ["H", "2i", 0.2223, 0.301, 0.4516], ["H", "2i", 0.2258, 0.5201, 0.0513], ["H", "2i", 0.2708, 0.8628, 0.3042], ["H", "2i", 0.2944, -0.0192, 0.4551], ["H", "2i", 0.28, 0.3124, 0.9524], ["H", "2i", 0.295, 0.6093, 0.5157], ["H", "2i", 0.3746, 0.0286, 0.0931], ["H", "2i", 0.3991, 0.3855, 0.5988], ["H", "2i", 0.4506, 0.3409, 0.0319], ["H", "2i", 0.4587, 0.4866, 0.24], ["H", "2i", 0.4993, 0.0512, 0.2297], ["H", "2i", 0.4514, 0.7379, 0.6723], ["O", "2i", 0.2414, 0.8175, 0.0093], ["N", "2i", 0.2507, 0.2832, 0.2029], ["Br", "2i", 0.1413, 0.1795, 0.7594]], "relaxed_in": "r²SCAN+rVV10", "starting_structure": "a measured one from the Crystallography Open Database"}, "values": {"mean_charges_e": {"C": 0.12, "H": 0.11, "O": -1.23, "N": -1.02, "Br": -0.74}, "charges_of_unlike_sites_e": {"C1": -0.01, "C2": 0.22, "C3": 0.0, "C4": 0.23, "C5": 0.21, "C6": 0.23, "C7": 0.03, "C8": 0.02, "H1": 0.02, "H2": 0.06, "H3": 0.08, "H4": 0.07, "H5": 0.58, "H6": 0.07, "H7": 0.58, "H8": 0.08, "H9": 0.09, "H10": 0.04, "H11": 0.03, "H12": 0.08, "H13": 0.0, "H14": 0.06, "H15": 0.01, "H16": 0.1, "H17": 0.01, "H18": 0.08, "H19": 0.02}, "mean_basin_volumes_Å3": {"C": 8.5, "H": 5.8, "O": 20.3, "N": 7.2, "Br": 38.6}}, "ground_state": {"method": "r²SCAN+rVV10", "program": "our DFT code", "energy_above_hull_meV_per_atom": 90, "magnetic_order": "none"}, "notes_on_the_results": {"notes": ["The remaining notes are on the crystal's structure and ground state.", "Its volume ends 7% smaller than in the measured structure from which it began. The calculation leaves out thermal and zero-point expansion."]}, "run_times": {"this_property": ["Our DFT code, r²SCAN+rVV10 single point with Bader charges (60 atoms, 100 k-points): 29 s on 16 vCPUs (AMD EPYC)."]}}